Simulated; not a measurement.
{"formula": "Hf2RhPt", "space_group": "Cmcm", "property": "orbital make-up of the electronic states", "method": {"name": "r²SCAN, with Löwdin's projections of the states", "program": "our DFT code", "known_error": "In our tests on 61 crystals, our DFT code and VASP agreed within 0.05 eV on a centre and 1 point on a share nine times in ten, but another choice of orbitals often changes a share by 10 to 60% of itself, and typically moves a centre by 0.1 eV, or by 0.3 for an early metal's d and 0.7 for a metal's p."}, "notes": ["Our DFT code projects the states on free atoms' orbitals, made orthogonal by Löwdin's method, and our own script averages over energy, so counts and shares are approximate.", "A shell's centre is the mean energy of the middle 80% of its filled states, over all its element's atoms, and its marks are the means around their 10% and 90% points. Its count includes its share of the bonds, so a formally empty shell has one too.", "Energies are from the Fermi level, and states are counted down to −12 eV, or −17 for Hf 5d. A shell may have gaps between its marks, so its centre is a mean and needn't be a level. Weight in a distant band can pull a mark far out, and the centre too.", "Densities of states are of both spins, and are converged to about 5%, except beside narrow peaks and in dips. Those at the Fermi level are averaged over about 0.1 eV, so beside a steep edge they take in its tail.", "The rest of the states lies in shells that aren't named, such as most elements' outer s, or in no orbital, as between the atoms. Most metals' empty p shells aren't projected on, so their neighbours' counts and shares take in part of that weight.", "These states are calculated without spin–orbit coupling, which would split Hf 5d and Pt 5d."], "values": {"filled_shells": {"Hf 5d": {"electrons_per_atom": 2.9, "centre_eV": -3.26, "lower_mark_eV": -5.6, "upper_mark_eV": -0.7}, "Rh 4d": {"electrons_per_atom": 8.3, "centre_eV": -3.21, "lower_mark_eV": -4.9, "upper_mark_eV": -1.8}, "Pt 5d": {"electrons_per_atom": 8.8, "centre_eV": -4.65, "lower_mark_eV": -5.6, "upper_mark_eV": -3.0}}, "states_at_the_fermi_level_per_eV_per_atom": 0.43, "mean_states_per_eV_per_atom_in_ranges_from_the_fermi_level": {"−1.5 to 0 eV": 0.45, "−0.3 to 0 eV": 0.42, "0 to 0.3 eV": 0.59, "0 to 1.5 eV": 0.92}, "shares_at_the_fermi_level_percent": {"Hf 5d": 56, "Rh 4d": 16, "Pt 5d": 7, "the rest": 21}, "states_at_the_fermi_level_per_eV_per_atom_of_its_element": {"Hf 5d": 0.48, "Rh 4d": 0.27, "Pt 5d": 0.12}}, "structure": {"cell": {"a": 3.497, "b": 19.564, "c": 4.245}, "sites": [["Hf", "4c", 0, 0.0596, 0.25], ["Hf", "4c", 0, 0.806, 0.25], ["Rh", "4c", 0, 0.4433, 0.25], ["Pt", "4c", 0, 0.6671, 0.25]], "relaxed_in": "r²SCAN", "starting_structure": "a calculated one from the Open Quantum Materials Database"}, "ground_state": {"method": "r²SCAN", "program": "our DFT code", "energy_above_hull_meV_per_atom": 23, "magnetic_order": "none"}, "notes_on_the_results": {"notes": ["Within 1.5 eV of the Fermi level the density of states, per eV and atom and averaged over about 0.1 eV, is highest (1.39) at +1.00 eV. Within 1.5 eV of the Fermi level it is lowest (0.34) at −0.60 eV."]}, "run_times": {"this_property": ["Our DFT code, r²SCAN single point with density of states (8 atoms, 900 k-points, 5,776-point k-mesh for the density of states): 1.8 min on 16 vCPUs (Intel Xeon)."]}}